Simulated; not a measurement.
{"formula": "C7H5ClO2Ru", "space_group": "P2_1/c", "property": "spin–orbit splittings at the band edges", "method": {"name": "r²SCAN with spin–orbit coupling", "program": "dft", "known_error": "In our tests on 11 semiconductors with no atom heavier than tellurium, r²SCAN's split-off energies were typically 5% under the measured ones (in Carrier and Wei, arXiv:cond-mat/0403409), while its gaps are usually too narrow, and its spin splittings have had only one test against measurement (Sakano et al., arXiv:1205.3005)."}, "notes": ["The bands, and so the gap, were made self-consistent with spin–orbit coupling, with no atom moved.", "The crystal has an inversion, which with time reversal keeps every level twofold, so no band's spins are split.", "Coordinates of k are in the reciprocal axes of the conventional cell.", "The remaining notes are on the crystal's structure and ground state.", "In a crystal of molecules, the gap in r²SCAN+rVV10 was typically 35 to 45% narrower than by G₀W₀ in our tests."], "values": {"r²SCAN_gap_without_the_coupling_eV": 3.0, "r²SCAN_gap_with_the_coupling_eV": 3.0, "valence_top_at": "near k = (0.33, 0, −0.5)", "conduction_bottom_at": "zone-boundary point k = (0.5, 0, 0)", "valence_spin_splitting_meV": 0, "valence_spin_splitting_coefficient_α_eV_Å": 0, "conduction_spin_splitting_meV": 0, "conduction_spin_splitting_coefficient_α_eV_Å": 0}, "structure": {"cell": {"a": 6.449, "b": 10.377, "c": 11.846, "beta": 97.42}, "sites": [["Ru", "4e", 0.058, 0.2403, 0.4167], ["H", "4e", 0.1174, 0.6817, 0.3798], ["H", "4e", 0.2064, 0.574, 0.9504], ["H", "4e", 0.1867, 0.5258, 0.5637], ["H", "4e", 0.312, 0.6716, 0.7463], ["H", "4e", 0.3153, 0.5808, 0.1777], ["C", "4e", 0.1694, 0.7118, 0.4662], ["C", "4e", 0.2158, 0.6585, 0.0043], ["C", "4e", 0.2048, 0.6293, 0.563], ["C", "4e", 0.2258, 0.1285, 0.8702], ["C", "4e", 0.2698, 0.7069, 0.6609], ["C", "4e", 0.2772, 0.663, 0.1233], ["C", "4e", 0.2648, 0.1902, 0.5333], ["O", "4e", 0.3244, 0.0428, 0.8466], ["O", "4e", 0.3804, 0.1594, 0.6105], ["Cl", "4e", 0.1745, 0.089, 0.2831]], "relaxed_in": "r²SCAN+rVV10", "starting_structure": "a measured one from the Crystallography Open Database"}, "ground_state": {"method": "r²SCAN+rVV10", "program": "dft", "energy_above_hull_meV_per_atom": 228, "magnetic_order": "none"}, "notes_on_the_results": {"notes": ["Without the coupling, neither edge is a threefold level that lies clear of the other bands, so no split-off energy is given.", "The remaining notes are on the crystal's structure and ground state.", "Its volume ends 8% smaller than in the measured structure from which it began. The calculation leaves out thermal and zero-point expansion."]}, "run_times": {"this_property": ["r²SCAN single point, 2 runs (64 atoms): 12 s (16 k-points) and 36 s (54 k-points) on 16 vCPUs (Intel Xeon).", "r²SCAN single point with band energies, 2 runs (64 atoms, 16 k-points): 12 s (bands at 20 k-points) and 20 s (bands at 61 k-points) on 16 vCPUs (AMD EPYC).", "r²SCAN+SOC single point with band energies (64 atoms, 16 k-points, with a search for the band edges over many further k-points): 23 s on 16 vCPUs (AMD EPYC).", "Together these used 27 vCPU-minutes."]}}